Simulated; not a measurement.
{"formula": "Ba3Nb6Si4O26", "space_group": "P-62m", "property": "piezoelectric response", "method": {"name": "r²SCAN, from the Berry phases and stresses of strained cells, the Born charges and the vibrations at Γ, at 0 K", "program": "dft", "known_error": "In our tests of r²SCAN on three crystals like wurtzite, d₃₃ was 2 to 20% from the measured one, and a soft crystal's coefficients, or those whose electrons' and atoms' parts largely cancel, can be much further off."}, "notes": ["The remaining notes are on the crystal's structure and ground state.", "The gap in r²SCAN is typically 20 to 30% too narrow, by our tests."], "structure": {"cell": {"a": 9.05, "c": 7.713}, "sites": [["Ba", "3f", 0.3978, 0, 0], ["Nb", "6i", 0.7619, 0, 0.2565], ["Si", "4h", "1/3", "2/3", 0.2924], ["O", "2d", "1/3", "2/3", 0.5], ["O", "3f", 0.7746, 0, 0], ["O", "3g", 0.7156, 0, 0.5], ["O", "6i", 0.1772, 0, 0.2703], ["O", "12l", 0.1837, 0.696, 0.2138]], "relaxed_in": "r²SCAN", "starting_structure": "a measured one from the Crystallography Open Database"}, "values": {"largest_longitudinal_e_C_per_m2": null, "largest_longitudinal_d_pC_per_N": null, "largest_shear_d_pC_per_N": null, "size_of_hydrostatic_d_pC_per_N": null, "largest_longitudinal_g_mV_m_per_N": null, "largest_thickness_coupling_k2_percent": null, "largest_shear_thickness_coupling_k2_percent": null, "largest_clamped_film_e31f_C_per_m2": null, "largest_harvesting_figure_GPa": null, "e_C_per_m2": null, "d_pC_per_N": null}, "ground_state": {"method": "r²SCAN", "program": "dft", "energy_above_hull_meV_per_atom": 0, "magnetic_order": "none"}, "notes_on_the_results": {"notes": ["No reliable coefficients were found. A vibration at Γ is imaginary, at 160i cm⁻¹, so in r²SCAN the crystal would distort, unless zero-point motion or heat holds it. The response to a strain is given only at a minimum. That vibration's kinetic energy is 54% Nb and 40% O. Moving the atoms along the vibration at 160i cm⁻¹ would lower the space group to P31m."]}, "run_times": {"this_property": ["r²SCAN DFPT Γ-point phonons, permittivity and Born charges with their ground state (39 atoms, 36 k-points, further k-points of its own for the field's response): 2.6 min on 16 vCPUs (AMD EPYC)."]}}